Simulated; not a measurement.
{"formula": "Cr3Cl5F", "space_group": "Cmmm", "property": "relaxed structure and formation energy", "method": {"name": "r²SCAN+U+rVV10 (U = 1 eV on Cr)", "program": "dft", "known_error": "On oxides and halides with a U in our tests, it missed measured formation enthalpies by 0.03 eV per atom and volumes by 2% on average. Its competing phases and elements may have used any of our builds. Put on one zero, their energies agreed within 0.13 meV per atom in nine of ten, but about one magnetic run in fifty ended in another state."}, "notes": ["A learned potential took the relaxation's first steps, and DFT finished it. No distortion of lower symmetry was looked for, except any that an order of spins or orbitals brings, so the crystal may be unstable against one.", "The hull is built from a list of measured and predicted phases of these elements, in the same method. Most of those were relaxed by a learned potential and then loosely by DFT, which in a few left the potential's cell as it was.", "The energies of the metals with a U, and of O₂, F₂ and Cl₂, each have a shift that is fitted to measured formation enthalpies.", "In our tests on fluorides of Cr and Co, the method favoured the metal's higher valence by about 0.2 eV per metal atom, which bears on the energy above the hull.", "A label such as Cr1 counts that element's sites, in the structure's order.", "The formation energy is relative to Cr's fitted energy, Cl₂'s fitted energy and F₂'s fitted energy.", "Our list of phases has no other structure of this formula, so none was compared.", "Its gap is called direct or indirect in the zone of the magnetic cell, which is twice as large as the crystal's primitive cell and folds its bands.", "In our tests on five chlorides and bromides, the gap in r²SCAN with a U was up to 1.5 eV too narrow. We have tested no fluoride, whose gap may be several eV too narrow.", "r²SCAN+U+rVV10 can choose the wrong magnetic order, or give one to a crystal that really has none."], "caution": "Some of these results are doubtful; see the notes after them.", "structure": {"cell": {"a": 9.08, "b": 25.049, "c": 3.394}, "sites": [["Cr", "2a", 0, 0, 0], ["Cr", "2c", 0.5, 0, 0.5], ["Cr", "4i", 0, 0.3533, 0], ["Cr", "4j", 0, 0.1745, 0.5], ["Cl", "4g", 0.3167, 0, 0], ["Cl", "4j", 0, 0.0653, 0.5], ["Cl", "4j", 0, 0.2865, 0.5], ["Cl", "8p", 0.1836, 0.1725, 0], ["F", "4j", 0, 0.4006, 0.5]], "relaxed_in": "r²SCAN+U+rVV10 (U = 1 eV on Cr)", "before_relaxation": {"source": "a guess, made by putting other elements into another crystal's structure, and relaxing or resizing it with learned potentials", "space_group": "Cmmm", "cell": {"a": 9.349, "b": 25.89, "c": 3.37}, "sites": [["Cr", "2a", 0, 0, 0], ["Cr", "2c", 0.5, 0, 0.5], ["Cr", "4i", 0, 0.3536, 0], ["Cr", "4j", 0, 0.1722, 0.5], ["Cl", "4g", 0.3223, 0, 0], ["Cl", "4j", 0, 0.0636, 0.5], ["Cl", "4j", 0, 0.2892, 0.5], ["Cl", "8p", 0.1774, 0.172, 0], ["F", "4j", 0, 0.3997, 0.5]]}}, "values": {"formation_energy_eV_per_atom": -1.521, "energy_above_hull_meV_per_atom": 54, "band_gap_eV": 1.76, "gap_is_direct": false, "least_direct_gap_eV": 1.77, "density_g_per_cm3": 3.03, "volume_Å3_per_atom": 21.44, "magnetic_order": "antiferromagnetic", "kind_of_order_is_decided_in_this_method": false, "net_moment_μB_per_formula_unit": 0.0, "dimensions_of_bonding": 3, "is_polar": false, "nearest_neighbours_Å": {"Cr–F": 2.07, "Cr–Cl": 2.36}, "neighbours": {"Cr1 and Cr4": "6 Cl (4 at 2.36 to 2.38 and 2 at 2.74 to 2.88 Å) [CrCl₆ octahedron, uneven bonds]", "Cr2": "4 Cl at 2.38 Å and 2 F at 2.49 Å", "Cr3": "2 F at 2.07 Å (110° apart) and 4 Cl (2 at 2.38 and 2 at 2.95 Å) [CrF₂Cl₄ octahedron, uneven bonds, angles 80 to 110°]", "Cl1 and Cl3": "3 Cr (2 at 2.38 and 1 at 2.80 to 2.88 Å, the nearest two 91° apart)", "Cl2": "3 Cr (2 at 2.36 and 1 at 2.74 Å, the nearest two 92° apart)", "Cl4": "3 Cr (2 at 2.38 and 1 at 2.95 Å, the nearest two 91° apart)", "F": "3 Cr (2 at 2.07 and 1 at 2.49 Å, the nearest two 110° apart)"}, "shortest_distances_of_other_pairs_Å": {"Cr–Cr": 3.39}, "lowest_mixture_of_other_formulas": [{"formula": "CrCl2", "space_group": "Cmc2_1", "share_of_atoms": 0.833, "formation_energy_eV_per_atom": -1.348, "structure_is_by_analogy": true}, {"formula": "CrF3", "space_group": "R-3c", "share_of_atoms": 0.148, "formation_energy_eV_per_atom": -3.045, "structure_is_from": "the Materials Project"}, {"formula": "Cr", "share_of_atoms": 0.018}], "energy_above_that_mixture_meV_per_atom": 54}, "notes_on_the_results": {"notes": ["The lowest orders lie so close that the rougher and the final runs rank them differently, so the kind of order isn't decided.", "Through their 6 Cl, Cr1 and Cr4 each share edges with 2 Cr, and corners with 8 Cr (Cr–Cl–Cr 133 to 135°). Through their 4 Cl and 2 F, Cr2 and Cr3 each share edges with 2 Cr, and corners with 8 Cr (Cr–F/Cl–Cr 125 to 135°).", "The strongest bonds, judged by their lengths, form a three-dimensional network, which would be layers without the Cr–Cl bonds of 2.88 Å or more.", "The CrCl₂ in the mixture lies 2 meV per atom below a measured form, which is in space group Pnnm (COD 2310476).", "The relaxed crystal is itself among the listed phases, one built by analogy with a form of Mn₃Cl₅F.", "The lowest calculated mixture of competing phases rests on the fitted energy of Cr, with which that metal's compounds are usually off by 0.1 eV for each of its atoms, and seldom by over 0.3. Alloys and other metal-rich compounds of Cr are left out in r²SCAN+U+rVV10, and one of them might lower the mixture.", "In its magnetic order, a distortion shifts atoms by up to 0.02 Å, which is averaged out in the structure that is given.", "Occupations of the d shells' natural orbitals, out of 1 for each spin, with U = 1 eV on Cr: Cr1, majority 0.99 × 3, 0.96, 0.30 and minority 0.19, 0.07, 0.06, 0.04 × 2; Cr2, majority 0.99 × 3, 0.97, 0.28 and minority 0.18, 0.06, 0.05, 0.04 × 2; Cr3, majority 0.99 × 3, 0.96, 0.23 and minority 0.15, 0.06, 0.04 × 2, 0.03; Cr4, majority 0.99 × 3, 0.96, 0.29 and minority 0.18, 0.08, 0.06, 0.04 × 2.", "The electrons with a U may settle in several states, and this is the lowest that a search found in this cell."]}, "run_times": {"relaxation_and_ground_state": ["The learned potential PET-OMat, first guess at the structure, which DFT may not use (18 atoms): 10 s on 4 vCPUs (AMD EPYC).", "r²SCAN+U+rVV10 single point, 25 runs (18 atoms, spin-polarised): from 10 s to 24 s (both of those: 18 k-points, light settings) on 4 vCPUs, summing to 6.5 min.", "r²SCAN+U+rVV10 single point, 22 runs (spin-polarised, light settings): from 8 s (36 atoms, 12 k-points) to 50 s (72 atoms, 24 k-points) on 16 vCPUs, summing to 5.2 min.", "r²SCAN+U+rVV10 search for the lowest filling of the orbitals (18 atoms, 15 k-points, spin-polarised, light settings): 39 s on 4 vCPUs (Intel Xeon).", "r²SCAN+U+rVV10 search for the lowest filling of the orbitals (36 atoms, 9 k-points, spin-polarised, light settings): 27 s on 16 vCPUs (AMD EPYC).", "r²SCAN+U+rVV10 relaxation, 5 runs (spin-polarised): from 15 s (18 atoms, 96 k-points, 2 steps) to 45 s (36 atoms, 15 k-points, 7 steps) on 16 vCPUs, summing to 2.2 min.", "r²SCAN+U+rVV10 single point with band energies, 2 runs (36 atoms, 48 k-points, spin-polarised): 53 s (bands at 17 k-points) and 1.8 min (bands at 27 k-points) on 16 vCPUs.", "Together these used 3.3 vCPU-hours."]}}